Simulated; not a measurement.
{"formula": "SmMoO4Cl", "space_group": "C2/m", "property": "electric field gradients and quadrupole couplings", "method": {"name": "r²SCAN", "program": "our DFT code", "known_error": "In our tests on 74 crystals, 83 quadrupole couplings of various elements lay typically 10% from the measured ones, and within 25% four times in five, though small ones can be far off."}, "notes": ["The gradients are for atoms at rest. Vzz is the tensor's principal value of largest size. A coupling is the size of eQVzz/h, for the isotope's tabulated quadrupole moment Q (Stone, IAEA, INDC(NDS)-0833, 2021). A site's number counts its element's sites in the structure's order.", "Any hyperfine field from the 4f moments of Sm is left out.", "The remaining notes are on the crystal's structure and ground state.", "Sm is calculated as trivalent, with its 4f electrons held in the core, so their moment and levels are left out. Its PAW file is pslibrary's, regenerated with an added f projector that was set by agreement with VASP.", "Sm's empty 4f level may really lie below the conduction band, and narrow the gap.", "The gap in r²SCAN is usually too narrow, unless a real 4f level lies inside it."], "caution": "Some of these results are doubtful; see the notes after them.", "values": {"sites": {"Sm": {"Vzz_1e21_V_per_m2": null}, "Mo": {"Vzz_1e21_V_per_m2": 7.83, "asymmetry": 0.16, "isotope": "95Mo", "quadrupole_coupling_size_MHz": 4.17, "highest_NQR_line_MHz": 1.24}, "O1": {"Vzz_1e21_V_per_m2": -2.6, "asymmetry": 0.83, "isotope": "17O", "quadrupole_coupling_size_MHz": 1.61, "highest_NQR_line_MHz": 0.438}, "O2": {"Vzz_1e21_V_per_m2": -2.59, "asymmetry": 0.99, "isotope": "17O", "quadrupole_coupling_size_MHz": 1.6, "highest_NQR_line_MHz": 0.424}, "O3": {"Vzz_1e21_V_per_m2": -3.22, "asymmetry": 0.82, "isotope": "17O", "quadrupole_coupling_size_MHz": 1.99, "highest_NQR_line_MHz": 0.543}, "Cl": {"Vzz_1e21_V_per_m2": 3.48, "asymmetry": 0.43, "Vzz_axis": "at 39° to its shortest bond (to Sm)", "isotope": "35Cl", "quadrupole_coupling_size_MHz": 6.88, "highest_NQR_line_MHz": 3.55}}}, "structure": {"cell": {"a": 10.383, "b": 7.38, "c": 6.918, "beta": 106.84}, "sites": [["Sm", "4i", 0.2229, 0, 0.1125], ["Mo", "4i", 0.3626, 0, 0.7324], ["O", "4i", 0.2947, 0, 0.4709], ["O", "4i", 0.4617, 0, 0.2053], ["O", "8j", 0.1969, 0.3142, 0.1513], ["Cl", "4i", 0.0104, 0, 0.7621]], "relaxed_in": "r²SCAN", "starting_structure": "a calculated one from the Materials Project"}, "ground_state": {"method": "r²SCAN", "program": "our DFT code", "energy_above_hull_meV_per_atom": 0, "magnetic_order_without_4f_moments": "none"}, "notes_on_the_results": {"notes": ["In 10²¹ V/m², Vzz comes out as +5.16 (asymmetry 0.54) at Sm. That isn't given as a value, since the 4f electrons are frozen as a round shell, which leaves out their own gradient.", "By Löwdin's projections, Cl's p orbital along the axis of Vzz holds 1.78 electrons, and the two across it 1.87 each on average. These counts move charge from anions to cations, so they compare only between sites with like neighbours, and to about 0.03 electron. In our tests an imbalance of under 0.2 electron followed the gradient poorly.", "Where the asymmetry is near 1, Vzz's sign and axis say little."]}, "run_times": {"this_property": ["Our DFT code, r²SCAN single point with electric field gradients (14 atoms, 160 k-points): 14 s on 4 vCPUs (AMD EPYC).", "Our DFT code, r²SCAN single point (14 atoms, 160 k-points): 20 s on 4 vCPUs (AMD EPYC).", "Together these used 2.3 vCPU-minutes."]}}